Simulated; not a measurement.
{"film": "amorphous Ga–Zn oxide (Ga:Zn = 1:1)", "defect": "one H in an oxygen vacancy", "method": "Plane-wave PAW DFT in VASP 6.6.1, with the potentials In_d, Ga_d_GW, Zn, O and H, at 450 eV, in a periodic amorphous cell of about 72 metal atoms, made self-consistent at the one k-point (¼, ¼, ¼). Each run begins with a rough one in PBEsol, which in a charged cell gives a BRMIX warning, as it starts from neutral atoms. Every run is a single point at a structure that r²SCAN relaxed in our DFT code, in a cell that a learned potential had quenched. A defect's structure is a minimum from a search about one site. It needn't be the lowest there, nor its charge the stable one. The cell has one defect for about 100 O, and a uniform background cancels any charge. Its O are matched to the perfect film's by the least movement, which also names any vacant site, and a distance from the defect is from the nearest of that site and its H. r²SCAN and LAK are meta-GGAs, and HSE06 is a screened hybrid. A quadrupole coupling, as NMR sees it, is C_Q = eQV_zz/h, where V_zz is the largest principal value in size of the electric field gradient at the nucleus, with the atoms at rest and no spin. η is that tensor's asymmetry, from 0 to 1, and near 1 the sign of C_Q means little. Q is 2.85783 for ²H, −25.58 for ¹⁷O, 772 for ¹¹⁵In, 107 for ⁷¹Ga and 122 for ⁶⁷Zn, in mb (Pyykkö, Mol. Phys. 116, 1328, 2018), the last good to 8%. The cores are frozen, so their polarisation is left out. The atoms described are any H, any hydroxyl's O, the nearest metal to any H on metal and, where electrons are trapped, the nearby metal or pair of metals whose spheres gain most s electrons in r²SCAN. Beside an H, those must also match the metals that hold the electrons in our DFT code. If that leaves no O or no metal, the most changed one is added, which is that within 4 Å whose 1s level the defect moves most, up or down. In, Ga and Zn count as bonded to O within 2.65, 2.35 and 2.5 Å, and to H within 2.45, 2.2 and 2.25, and H to O within 1.3.", "film's_making": "The film is modelled by 8 cubic, periodic and stoichiometric cells of 162 atoms, with no surface and no hydrogen of their own. A learned potential cooled each from a melt, at 10 K/ps from 1,900 to 700 K, at no pressure. r²SCAN relaxed the cells to zero pressure, though a cube keeps a shear stress of about 1 GPa, and aged them: it put a vacancy (neutral, and +2) or a proton at each O, or a hydride beside each metal atom, relaxed, undid that and relaxed again, and kept any form that was over 0.04 eV lower with no O–O or metal–metal bond. A wider search can still find lower ones. A sputtered or ALD film isn't made so, and its structure may differ.", "known_errors": "Against PySCF's r²SCAN with all electrons in 11 small molecules, the gradients at In, Ga and Zn were on average 10 to 12% too small with the usual potentials, and 2 to 4% with semicore ones, which free the next s and p shells. With either they were about 4% too small at O, and 3% too large at H. In four cells of amorphous InGaZnO₄, semicore potentials raised In's by 10%, Ga's by 9% and Zn's by 4%. No value here is corrected for that. In five defects' cells with the usual potentials, a cutoff of 600 eV or four k-points moved an element's in r²SCAN by under 1% on average. No larger cell was tried, and no second code has repeated a film.", "lab_check": "Against seven measured couplings of Zn, Ga and O in crystalline oxides and hydroxides, r²SCAN's median miss was 20%, which misses our bar of 15%, LAK's 20% and HSE06's 18%. r²SCAN's were 20 to 26% too small at three Ga, 43% at the one Zn, and up to 17% too large at three O. With semicore potentials, which we tried afterwards, its median miss was 18%. We found none at In or H, or in a film.", "series": "Quadrupole couplings: single H atoms in oxygen vacancies in amorphous Ga–Zn oxide (Ga:Zn = 1:1)", "cell": {"name": "cell 6, site 135", "atoms_with_no_defect": "Ga36 Zn36 O90", "side_Å": 12.66, "film's_density_g/cm³": 5.17}, "charge": "+1", "hydrogen_is": "H on metal", "metals_about_the_vacant_site_in_the_perfect_film": "GaZn3", "atoms_within_4_Å_of_the_defect_or_described_below,_by_their_numbers_in_this_cell,_xyz_in_Å": "the vacant site: 0.30 0.05 -0.08; H 161: 0.00 0.00 0.00; Zn 46: -1.10 1.07 -0.78; Zn 38: 0.45 -1.64 0.66; Ga 24: 0.81 1.04 1.62; Zn 68: 1.38 -0.22 -2.24; O 116: 0.25 -0.64 2.36; O 118: 1.64 2.19 0.38; O 144: -0.41 0.44 -2.58; O 113: -0.56 2.13 2.17; O 72: 2.38 -2.14 0.76; O 83: -3.01 -1.19 0.30; O 91: -0.65 2.86 -1.47; O 97: -0.44 -3.28 0.32; O 127: -2.84 1.79 -0.29; O 95: 1.88 -2.15 -2.08; O 134: 3.04 0.60 -2.08; O 148: 2.46 0.94 2.51; O 122: -1.56 -2.27 -2.28; Zn 52: 0.88 3.67 -0.65; Zn 43: -2.38 2.46 1.49; Ga 11: -0.35 2.23 -3.16; Ga 29: -3.15 -1.84 -1.50; Ga 0: 3.39 2.23 1.04; Zn 63: -1.09 -1.05 -3.68; Zn 69: 3.65 -0.84 1.88", "nuclei": [{"nucleus": "²H of atom 161", "is": "an H on metal", "neighbours_(and_how_many_O_each_metal_has)": "Zn at 1.72 Å (3 O), Zn at 1.83 Å (3 O), Ga at 2.08 Å (4 O); nearest O at 2.46 and 2.65 Å", "C_Q_MHz": {"r²SCAN": 0.051, "LAK": 0.053, "HSE06": 0.054}, "η": {"r²SCAN": 0.43, "LAK": 0.43, "HSE06": 0.43}}, {"nucleus": "¹⁷O of atom 116", "is": "the most changed O within 4 Å", "neighbours_(and_how_many_O_each_metal_has)": "Ga at 1.84 Å (4 O), Ga at 1.92 Å (4 O), Zn at 1.98 Å (3 O)", "from_the_defect_Å": 2.45, "in_the_perfect_film": "Ga at 1.80 Å (4 O), Zn at 1.98 Å (4 O), Ga at 2.02 Å (5 O)", "moved_from_there_Å": 0.11, "in_the_perfect_film_in_r²SCAN": {"C_Q_MHz": 4.38, "η": 0.93}, "C_Q_MHz": {"r²SCAN": 5.03, "LAK": 4.77, "HSE06": 5.14}, "η": {"r²SCAN": 0.86, "LAK": 0.87, "HSE06": 0.87}}, {"nucleus": "⁶⁷Zn of atom 46", "is": "the nearest metal to an H on metal", "neighbours": "O at 1.94, 1.97 and 2.03 Å; H at 1.72 Å; nearest metal Ga at 2.76 Å", "from_the_defect_Å": 1.72, "in_the_perfect_film": "O at 1.93, 1.95, 2.01 and 2.03 Å; nearest metal Ga at 2.74 Å", "moved_from_there_Å": 0.1, "in_the_perfect_film_in_r²SCAN": {"C_Q_MHz": 25.3, "η": 0.83}, "C_Q_MHz": {"r²SCAN": 25.3, "LAK": 25.6, "HSE06": 25.8}, "η": {"r²SCAN": 0.49, "LAK": 0.49, "HSE06": 0.51}}], "other_atoms_within_4_Å": {"columns": "the atom (and its neighbours), its distance from the defect in Å, C_Q in MHz in the perfect film in r²SCAN, the same here in r²SCAN, LAK and HSE06, and η here in r²SCAN", "rows": ["Zn 38 (3 O and 1 H, was 4 O) 1.83 -22.4 24.9 25.1 25.0 0.85", "Ga 24 (4 O and 1 H, was 5 O) 2.02 -2.2 28.6 28.8 29.5 0.22", "Zn 68 (4 O) 2.43 -23.3 42.3 43.1 43.1 0.56", "O 118 (Ga2Zn) 2.57 4.60 4.91 4.56 5.11 0.42", "O 144 (GaZn3) 2.63 -1.83 -1.60 -1.58 -1.64 0.81", "O 113 (Ga2Zn) 3.09 6.36 6.35 5.92 6.55 0.08", "O 72 (GaZn3) 3.13 -1.47 1.36 1.25 1.42 0.67", "O 83 (Ga2Zn) 3.25 4.58 4.42 4.14 4.54 0.95", "O 91 (GaZn2) 3.28 2.51 2.61 2.47 2.68 0.79", "O 97 (GaZn2) 3.33 5.12 5.34 5.04 5.51 0.35", "O 127 (Zn4) 3.37 -2.33 -2.61 -2.59 -2.61 0.76", "O 95 (Ga2Zn) 3.37 4.98 4.89 4.62 5.05 0.53", "O 134 (GaZn2) 3.44 5.24 5.33 4.93 5.53 0.62", "O 148 (Ga3Zn) 3.49 -3.10 -2.65 -2.55 -2.74 0.91", "O 122 (GaZn2) 3.57 5.89 5.87 5.49 6.05 0.48", "Zn 52 (4 O) 3.71 31.7 32.4 33.2 32.9 0.55", "Zn 43 (4 O) 3.73 -9.7 -10.9 -11.0 -11.3 0.15", "Ga 11 (4 O) 3.83 -11.5 -14.3 -14.2 -14.8 0.73", "Ga 29 (4 O) 3.94 -18.1 -17.1 -17.1 -18.0 0.89", "Ga 0 (5 O) 3.95 22.3 20.7 20.8 21.4 0.82", "Zn 63 (4 O) 3.98 18.9 23.5 23.9 23.9 0.29", "Zn 69 (5 O) 3.98 -19.8 -23.2 -23.7 -23.8 0.96"]}, "run_times": ["r²SCAN ground state, with core levels and field gradients, in VASP, 2 runs (162 atoms): 529 to 658 s each on 16 vCPUs (AMD EPYC).", "LAK ground state, with core levels and field gradients, in VASP (162 atoms): 809 s on 16 vCPUs (AMD EPYC).", "HSE06 ground state, with core levels and field gradients, in VASP (162 atoms): 3,267 s on 16 vCPUs (Intel Xeon)."]}